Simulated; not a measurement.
{"formula": "Fe2P", "space_group": "P-62m", "property": "the elastic constants, and the bulk, shear and Young's moduli", "method": {"name": "small strains, starting from the crystal as relaxed in PBEsol", "program": "our DFT code", "run_in": "PBEsol", "as_run": ["Our DFT code strained the relaxed crystal, in PBEsol."], "in_general": "The cell is strained slightly along each independent direction, its atoms are relaxed, and the elastic constants are read from the stresses, in the ground state's own method and magnetic order. The moduli are Hill's means for a dense polycrystal at 0 K. They say how a perfect crystal gives at first, and nothing of when it yields or breaks. Our DFT code, VASP or ABINIT gives the forces and stresses, and our own scripts fit the constants to them. Outside our DFT code they also relax the atoms, and they correct VASP's stress for its cutoff."}, "notes": ["Our DFT code strained the relaxed crystal, in PBEsol."], "structure": {"cell": {"a": 5.653, "c": 3.426}, "sites": [["Fe", "3f", 0.3996, 0, 0], ["Fe", "3g", 0.743, 0, 0.5], ["P", "1a", 0, 0, 0], ["P", "2d", "1/3", "2/3", 0.5]], "relaxed_in": "PBEsol", "starting_structure": "a measured one from the Crystallography Open Database"}, "values": {"bulk_modulus_in_GPa": 237, "shear_modulus_in_GPa": 123, "Young's_modulus_in_GPa": 314}, "notes_on_the_results": {"notes": ["Elastic constants in GPa (atoms relaxed under strains of about 2%, x along a and y in the plane of a and b): C₁₁ = 387, C₁₂ = 187, C₁₃ = 148, C₃₃ = 397, C₄₄ = 147.", "A polycrystal, by Hill's mean: bulk modulus 237 GPa, shear modulus 123 GPa, Young's modulus 314 GPa, Poisson's ratio 0.28."]}, "run_times": {"this_calculation": ["Our DFT code, PBEsol relaxation in a fixed cell for the elastic constants, 5 runs (18 atoms, 1,440 k-points, spin-polarised): from 95 s (3 steps) to 9.8 min (6 steps) on 16 vCPUs, summing to 23 min."]}}